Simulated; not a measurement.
{"defect": "interstitial O", "place": "2.9 Å into the amorphous Al₂O₃ from interface 2, the N face, (000-1), of Al₀.₂₅Ga₀.₇₅N under Al₂O₃", "stack": "Al₂O₃ on Al₀.₂₅Ga₀.₇₅N(0001)", "series": ["interstitial O in a stack of Al₂O₃ on Al₀.₂₅Ga₀.₇₅N(0001), by its depth at interface 2, the N face, (000-1), of Al₀.₂₅Ga₀.₇₅N under Al₂O₃"], "model": "The clean cell has 285 atoms and is 11.5 × 11.5 Å in the plane. It repeats 13 Å of Al₀.₂₅Ga₀.₇₅N and 11 Å of amorphous Al₂O₃, with no vacuum. The cell is a periodic stack of 13 Å of Al₀.₂₅Ga₀.₇₅N(0001), at GaN's r²SCAN lattice in the plane, and 11 Å of amorphous Al₂O₃, of about 3.2 g/cm³. The alloy's Al atoms lie at random, while its band edges are those of an ordered crystal. The channel's two faces have 12 N–Al, 10 Ga–O, 4 Al–O, 3 N–H and 1 Ga–H bonds. The film has just enough oxygen to close every shell. The learned potentials NEP89 and PET-MAD melted the film and cooled it over about 110 ps, with restraints that kept the faces' chosen bonds, the layers and a small dipole, and hindered its crystallising. It was chosen from several such quenches for a clean gap and a weak field in the channel, in r²SCAN, as Al₂O₃ on GaN(0001), whose elements were then changed. r²SCAN made and undid 24 defects in it, to let it settle, and relaxed its atoms and its period. A real interface has many local structures, and this is only one model. The disorder of so small a cell leaves a built-in field of about 0.6 V/nm in the film, in HSE06, which shifts its levels with depth. The Al₂O₃ has partly ordered, following the crystal, with its O in five planes, so it is no true glass, though its band edges are taken as the glass's.", "method": "Plane-wave PAW DFT in our DFT code, with waves that fade out about a cutoff of 510 eV and end at 561, the one k-point (¼, ¼, ¼) and 0.01 eV of Gaussian smearing. The meta-GGA r²SCAN and the screened hybrid HSE06 each relaxed all the atoms, at a fixed lattice. The learned potential PET-MAD, which knows no charge, relaxed 78 starts near this site and proposed 19 forms. Rough neutral single points, and then the relaxed states' orbitals, suggested which charges could be stable with the Fermi level between about -0.7 and 4.8 eV on HSE06's scale below. No charge past ±4 was tried, nor past ±2 in a cell that differs from the clean one only by an O atom or an added H. r²SCAN relaxed the likeliest forms, and some that were built by rule, with the charge 0, −1 or −2. In each charge that it held, it also relaxed any new form among the lowest two that another learned potential found from those forms and 32 or more distortions. That search had two rounds, whose starts and forms are counted together, repeats included. The second had more and other distortions, and handed up to twice as many forms to r²SCAN. HSE06 relaxed the lowest of them and further starts, with the charge 0, −1 or −2. Each charge's lowest state was then solved again, in every functional, with a free spin and a search for lower electronic states. A charge counts only if it stays at the defect. Its periodic images are removed by this study's own solution of Komsa and Pasquarello's model, with a Gaussian charge and a fitted dipole between layers of calculated permittivity, lined up at the far atoms. As a check, HSE06 relaxed each state again in a cell of twice the area, without that search. A layer's band edges are calculated apart, in the same functional on a k-mesh, and lined up by the potential at its inner atoms. They are the bulk material's, and lack a thin layer's confinement, though a monolayer's are those of the lone sheet. A crystal's have r²SCAN's shift from spin–orbit coupling, which nothing else has, and a glass's lie in the tails of its bands. No energy has vibrations or temperature.", "known_errors": "Against 10 measured levels of dangling bonds at Si and SiC under SiO₂, HSE06 was 0.58 eV off on average (28% of the gap). That failed our check, as it did no better between like cases than predicting no change. On Si its +1/0 levels were on average 0.31 eV too low (28%), and its 0/−1 levels 0.13 eV too high (12%). On SiC those of a C adatom over a second-layer C, which may not be the measured centre, were 2.01 eV too high (62%). On the hollow site, which was tried afterwards, its +1/0 level was 0.43 eV too low (13%), and its 0/−1 level 0.92 eV too high (28%). Against 46 measured levels of main-group defects in bulk crystals, placed in the middle of such stacks' channels, HSE06 gave a value for 43, and was 0.13 eV off on average (7% of the gap). That missed our marks, but beat predicting no change between like cases. Against 24 measured levels of transition metals placed likewise, HSE06 was 0.18 eV off on average (13% of the gap). That passed our check. Against 9 measured levels in insulators, which are less surely assigned, HSE06 gave a value for 7, and was 0.54 eV off on average (8% of the insulator's calculated gap), mostly too low. That missed our marks, but beat predicting no change between like cases. Against 36 measured valence offsets at insulators, HSE06 was 0.73 eV off on average (36% of their size), mostly too low. That missed our marks, but beat predicting no change between like cases. HSE06's isotropic hyperfine couplings were a median of 22% from 9 measured ones. That missed our marks, but beat predicting no change between like cases. This stack's HSE06 barrier for holes from Al₀.₂₅Ga₀.₇₅N into amorphous Al₂O₃, at its (0001) face, is 0.77 eV (77%) under the median of 2 laboratories' measurements. This stack's HSE06 barrier for electrons from Al₀.₂₅Ga₀.₇₅N into amorphous Al₂O₃, at its (0001) face, is 0.64 eV (30%) under one laboratory's measurement. A 4×4 k-mesh moved r²SCAN's formation energies of seven defects by up to 0.03 eV (about 1%) in a stack on Si that is 12 Å wide, and a Si vacancy's by 0.18 eV (about 5%) in one of 11 Å. The search for forms had one round unless the method says two, and it can miss a lower one, above all in a glass. After one round, a harder search put some charge over 0.1 eV lower in r²SCAN in 18 of 70 random defects, by 0.55 eV on average (19% of those formation energies) and up to 1.3. After two, a third round did so in 8 of 50 others, by 0.47 eV on average (23% of those formation energies) and up to 1.0. A state with fewer than two unpaired electrons had our DFT code's light search for lower electronic states, and its standard one lowered none of 180 such states. In 139 defects, VASP's r²SCAN levels on the same structures differed by 0.02 eV on average (0.8% of the first layer's HSE06 gap).", "notes": ["The defect may have further levels in its own layer's wider gap, since a charge whose orbital lies in the bands of Al₀.₂₅Ga₀.₇₅N can't be kept on it here.", "In charge −1 it lies 5.0 Å into the amorphous Al₂O₃ from interface 2, the N face, (000-1), of Al₀.₂₅Ga₀.₇₅N under Al₂O₃.", "In charge −2 it lies 4.9 Å into the amorphous Al₂O₃ from interface 2, the N face, (000-1), of Al₀.₂₅Ga₀.₇₅N under Al₂O₃."], "conventions": "Edges, levels and orbitals count from each functional's own valence edge of Al₀.₂₅Ga₀.₇₅N, where that layer comes nearest to the defect. A formation energy has the Fermi level there, and exchanges atoms with O₂ molecules. Atoms keep their numbers in the clean stack. The near atoms' places count from the defect's centre, with z across the layers. Each is at its periodic image nearest that, so a bond may cross the cell's edge. An IAO charge is an atom's charge in our DFT code's intrinsic atomic orbitals. A distortion includes any shift of whole layers against each other, which so small a cell can exaggerate.", "band_edges_eV": {"HSE06": {"Al₀.₂₅Ga₀.₇₅N": {"valence": 0.0, "conduction": 3.71}, "amorphous Al₂O₃": {"valence": -0.79, "conduction": 4.64}}, "HISS": {"Al₀.₂₅Ga₀.₇₅N": {"valence": 0.0, "conduction": 4.6}, "amorphous Al₂O₃": {"valence": -1.03, "conduction": 5.47}}, "TASK": {"Al₀.₂₅Ga₀.₇₅N": {"valence": 0.0, "conduction": 3.67}, "amorphous Al₂O₃": {"valence": -0.61, "conduction": 5.51}}, "r²SCAN": {"Al₀.₂₅Ga₀.₇₅N": {"valence": 0.0, "conduction": 2.89}, "amorphous Al₂O₃": {"valence": -0.54, "conduction": 3.83}}, "G₀W₀ from HSE06, in the bulk crystal, on HSE06's scale, with no like correction to the defect's levels": {"known_error": "G₀W₀'s edges aren't shown to be better than the hybrids'. It has no vertex terms or vibrations, its gap of Si is 1.41 eV, or 26% over the 1.12 measured at room temperature, and a start from r²SCAN made seven crystals' gaps 6 to 15% narrower.", "Al₀.₂₅Ga₀.₇₅N": {"valence": -0.83, "conduction": 3.65}}}, "lowest held charges as the Fermi level rises through the gap of Al₀.₂₅Ga₀.₇₅N": {"HSE06": ["0", "−2"], "HISS": ["0", "−2"], "TASK": ["0", "−1", "−2"], "r²SCAN": ["0", "−2"]}, "charge_transition_levels": [{"charges": "0/−1", "eV": {"HSE06": 1.57, "HISS": 2.0, "TASK": 0.33, "r²SCAN": 0.68}, "against Al₀.₂₅Ga₀.₇₅N": {"in the gap": ["HSE06", "HISS", "TASK", "r²SCAN"]}, "in_HSE06": {"both_charges_can_be_the_lowest": false, "mass_weighted_distortion_angstrom_root_u": 15.8, "note": "The two charges differ in their bonds, so the distortion and any relaxation energy include that rebonding, which may have a barrier.", "from the edges of Al₀.₂₅Ga₀.₇₅N, eV": {"over_valence": 1.57, "under_conduction": 2.14}, "from the edges of amorphous Al₂O₃, eV": {"over_valence": 2.37, "under_conduction": 3.07}, "eV in a cell of twice the area": 1.64}}, {"charges": "0/−2", "eV": {"HSE06": 1.33, "HISS": 1.7, "TASK": 0.43, "r²SCAN": 0.65}, "against Al₀.₂₅Ga₀.₇₅N": {"in the gap": ["HSE06", "HISS", "TASK", "r²SCAN"]}, "in_HSE06": {"both_charges_can_be_the_lowest": true, "mass_weighted_distortion_angstrom_root_u": 16.2, "note": "The two charges differ in their bonds, so the distortion and any relaxation energy include that rebonding, which may have a barrier.", "from the edges of Al₀.₂₅Ga₀.₇₅N, eV": {"over_valence": 1.33, "under_conduction": 2.38}, "from the edges of amorphous Al₂O₃, eV": {"over_valence": 2.13, "under_conduction": 3.31}, "eV in a cell of twice the area": 1.42}}, {"charges": "−1/−2", "eV": {"HSE06": 1.09, "HISS": 1.39, "TASK": 0.52, "r²SCAN": 0.62}, "against Al₀.₂₅Ga₀.₇₅N": {"in the gap": ["HSE06", "HISS", "TASK", "r²SCAN"]}, "in_HSE06": {"both_charges_can_be_the_lowest": false, "mass_weighted_distortion_angstrom_root_u": 4.8, "note": "The two charges differ in their bonds, so the distortion and any relaxation energy include that rebonding, which may have a barrier.", "from the edges of Al₀.₂₅Ga₀.₇₅N, eV": {"over_valence": 1.09, "under_conduction": 2.62}, "from the edges of amorphous Al₂O₃, eV": {"over_valence": 1.89, "under_conduction": 3.55}, "at the fixed atoms of charge −1": {"vertical_level_eV": 3.47, "relaxation_energy_eV": 2.38}, "eV in a cell of twice the area": 1.2}}], "U = E(q+1) + E(q−1) − 2E(q), in eV, by q": {"−1": {"HSE06": -0.48, "HISS": -0.61, "TASK": 0.19, "r²SCAN": -0.06}}, "charge_states": [{"charge": "0", "formation_energy_eV": {"HSE06": 1.03, "HISS": 0.91, "r²SCAN": 0.94}, "in_HSE06": {"net_spin_moment_mu_B": 0, "atoms": [{"atom": "O286", "bonds_angstrom": {"O237": 1.425, "Al240": 1.89, "Al208": 2.041}, "bond_angles_degrees": [97.1, 113.8, 114.8], "iao_charge": -0.42}, {"atom": "Al220", "bonds_angstrom": {"O254": 1.819, "O242": 1.832, "O269": 1.864, "N5": 1.913}, "bond_angles_degrees": [93.4, 94.9, 103.4, 110.4, 117.8, 135.1], "iao_charge": 1.28, "iao_charge_in_the_clean_stack": 1.26}, {"atom": "O282", "bonds_angstrom": {"Al273": 1.813, "Al240": 1.837, "Al195": 1.84}, "bond_angles_degrees": [97.2, 115.8, 130.2], "iao_charge": -0.89, "iao_charge_in_the_clean_stack": -0.88}, {"atom": "O237", "bonds_angstrom": {"O286": 1.425, "Al203": 1.934, "Al195": 1.998, "Al262": 2.109}, "bond_angles_degrees": [95.4, 97.8, 99.4, 114.5, 117.3, 132.9], "iao_charge": -0.42, "iao_charge_in_the_clean_stack": -0.87}, {"atom": "Al240", "bonds_angstrom": {"O193": 1.779, "O282": 1.837, "O170": 1.856, "O266": 1.864, "O286": 1.89}, "iao_charge": 1.31, "iao_charge_in_the_clean_stack": 1.33}], "new_bonds_angstrom": {"Al208–O286": 2.04, "O237–O286": 1.42, "Al240–O286": 1.89}, "broken_bonds_angstrom": {"Al220–O282": 2.36, "O237–Al240": 2.5}, "largest_move_of_a_host_atom_angstrom": {"within 5 Å": 0.27, "beyond": 0.11}, "included_correction_for_periodic_images_eV": 0.0, "near_atoms_angstrom": {"O286": [0.0, 0.0, 0.0], "O237": [0.42, -1.01, -0.91], "Al240": [1.05, 1.4, -0.7], "Al208": [0.37, -0.41, 1.96], "O282": [2.41, 0.39, 0.02], "O269": [0.94, 1.43, 1.81], "O266": [-0.57, 2.32, -0.69], "O187": [-1.29, -1.14, 1.87], "Al236": [-2.03, 1.65, -0.1], "Al195": [2.21, -1.43, -0.12], "O184": [-2.77, 0.11, 0.03], "O264": [1.59, -1.66, 1.6], "O170": [1.5, 0.83, -2.41], "Al262": [0.37, -0.44, -2.94], "O216": [-1.84, 1.69, 1.67], "O185": [-1.26, 0.26, -2.79], "Al203": [-0.16, -2.83, -1.22], "O193": [1.66, 3.06, -0.5], "Al220": [2.78, 1.71, 1.94], "Al273": [4.2, 0.45, -0.27], "O242": [4.27, 0.73, 1.56], "O254": [3.44, 3.27, 1.27], "N5": [2.75, 1.76, 3.85]}}, "change of HSE06's formation energy in a cell of twice the area, eV": -0.06, "higher_forms_without_the_electronic_search": {"r²SCAN": [{"eV_higher": 0.21, "net_spin_moment_mu_B": 0, "new_bonds_angstrom": {"Al203–O286": 1.8, "O250–O286": 1.49}, "broken_bonds_angstrom": {"Al203–O250": 2.48}}, {"eV_higher": 0.27, "net_spin_moment_mu_B": 0, "new_bonds_angstrom": {"Al195–O286": 1.92, "Al208–O286": 2.28, "O237–O286": 1.44, "Al240–O286": 1.92}, "broken_bonds_angstrom": {"Al195–O237": 2.86, "O237–Al240": 2.78}}, {"eV_higher": 0.54, "net_spin_moment_mu_B": 0, "new_bonds_angstrom": {"Al203–O286": 1.79, "O237–O286": 1.46}, "broken_bonds_angstrom": {"Al203–O237": 2.54}}, {"eV_higher": 1.47, "net_spin_moment_mu_B": 0, "new_bonds_angstrom": {"O184–O286": 1.56, "Al236–O286": 1.8, "Al241–O286": 2.02}}, {"eV_higher": 1.99, "net_spin_moment_mu_B": 0, "new_bonds_angstrom": {"O198–O250": 1.51, "Al203–O286": 1.86, "O215–Al222": 2.16, "Al241–O286": 1.83, "Al257–O286": 1.95}, "broken_bonds_angstrom": {"Al203–O250": 3.31, "O215–Al241": 2.91}}]}}, {"charge": "−1", "formation_energy_eV": {"HSE06": 2.6, "HISS": 2.92, "r²SCAN": 1.62}, "in_HSE06": {"net_spin_moment_mu_B": 1, "atoms": [{"atom": "O286", "bonds_angstrom": {"Al255": 1.885, "Al257": 1.984}, "bond_angles_degrees": [149.0], "iao_charge": -0.54}, {"atom": "Al173", "bonds_angstrom": {"O201": 1.78, "O221": 1.831, "O172": 1.839, "O265": 1.854}, "bond_angles_degrees": [98.3, 99.9, 105.1, 107.4, 116.0, 126.9], "iao_charge": 1.32, "iao_charge_in_the_clean_stack": 1.31}, {"atom": "O263", "bonds_angstrom": {"Al248": 1.754, "Al252": 1.783}, "bond_angles_degrees": [145.0], "iao_charge": -0.92, "iao_charge_in_the_clean_stack": -0.89}], "new_bonds_angstrom": {"Al255–O286": 1.89, "Al257–O286": 1.98}, "broken_bonds_angstrom": {"Al173–O263": 2.52}, "largest_move_of_a_host_atom_angstrom": {"within 5 Å": 0.24, "beyond": 0.24}, "hirshfeld_spins": {"O286": 0.68, "O191": 0.23}, "hyperfine_couplings_MHz": [{"atom": "O286", "isotope": "O-17", "isotropic": -52.4, "principal_values": [-287.1, 64.0, 65.9]}, {"atom": "O191", "isotope": "O-17", "isotropic": -75.2, "principal_values": [-161.7, -32.2, -31.7]}, {"atom": "O185", "isotope": "O-17", "isotropic": -11.5, "principal_values": [-18.4, -8.0, -8.0]}, {"atom": "Al255", "isotope": "Al-27", "isotropic": -16.3, "principal_values": [-17.4, -17.2, -14.2]}], "localised_orbitals": [{"eV": 2.76, "spin": "down", "filling": 0.0, "share_on_the_near_atoms": 0.95, "largest_shares": {"O286": 0.64}}], "included_correction_for_periodic_images_eV": 0.11, "near_atoms_angstrom": {"O237": [0.5, -0.79, -0.92], "Al240": [1.03, 1.28, -0.79], "O266": [-0.56, 2.12, -0.55], "Al208": [0.4, -0.46, 2.24], "O269": [0.79, 1.28, 1.85], "O282": [2.37, 0.51, 0.18], "O187": [-1.21, -1.07, 1.85], "Al195": [2.06, -1.35, -0.09], "O184": [-2.74, 0.13, 0.04], "Al236": [-2.15, 1.72, -0.05], "O264": [1.59, -1.63, 1.68], "Al203": [-0.21, -2.63, -1.23], "Al262": [0.46, -0.43, -2.91], "O185": [-1.16, 0.31, -2.82], "O170": [1.61, 0.87, -2.46], "O216": [-2.01, 1.78, 1.73], "O286": [-2.51, -1.76, -2.05], "Al255": [-2.67, -0.75, -3.63], "Al257": [-3.23, -3.19, -0.87], "Al248": [3.31, 3.49, -0.7], "O263": [3.22, 4.81, -1.85], "O172": [4.4, -4.33, -0.55], "O265": [-4.31, -4.61, -0.25], "O221": [5.22, 4.12, -0.31], "Al252": [2.33, 5.47, -3.25], "Al173": [5.71, -5.6, -0.83], "O201": [-5.44, -5.64, -2.58]}}, "change of HSE06's formation energy in a cell of twice the area, eV": 0.0, "higher_forms_without_the_electronic_search": {"r²SCAN": [{"eV_higher": 0.46, "net_spin_moment_mu_B": 1, "new_bonds_angstrom": {"Al208–O286": 1.93, "Al236–O286": 2.01, "Al240–O286": 1.84, "Al247–O266": 2.27}, "broken_bonds_angstrom": {"Al220–O282": 2.34, "O237–Al240": 2.56}}]}}, {"charge": "−2", "formation_energy_eV": {"HSE06": 3.69, "HISS": 4.31, "r²SCAN": 2.24}, "in_HSE06": {"net_spin_moment_mu_B": 0, "atoms": [{"atom": "O286", "bonds_angstrom": {"Al203": 1.828, "Al255": 1.846, "Al257": 1.952}, "bond_angles_degrees": [91.2, 126.5, 134.4], "iao_charge": -0.9}, {"atom": "Al173", "bonds_angstrom": {"O201": 1.779, "O172": 1.825, "O221": 1.831, "O265": 1.841}, "bond_angles_degrees": [97.8, 101.9, 103.8, 107.9, 117.1, 125.9], "iao_charge": 1.31, "iao_charge_in_the_clean_stack": 1.31}, {"atom": "O263", "bonds_angstrom": {"Al248": 1.764, "Al252": 1.8}, "bond_angles_degrees": [144.1], "iao_charge": -0.91, "iao_charge_in_the_clean_stack": -0.89}, {"atom": "Al203", "bonds_angstrom": {"O286": 1.828, "O250": 1.846, "O268": 1.926, "O237": 1.938, "O233": 2.025}, "iao_charge": 1.31, "iao_charge_in_the_clean_stack": 1.33}, {"atom": "O260", "bonds_angstrom": {"Al195": 1.784, "Al192": 1.798, "Al226": 1.921}, "bond_angles_degrees": [96.6, 101.7, 135.5], "iao_charge": -0.91, "iao_charge_in_the_clean_stack": -0.87}], "new_bonds_angstrom": {"Al203–O286": 1.83, "Al255–O286": 1.85, "Al257–O286": 1.95}, "broken_bonds_angstrom": {"Al173–O263": 2.53, "Al203–O260": 2.82}, "largest_move_of_a_host_atom_angstrom": {"within 5 Å": 0.65, "beyond": 0.25}, "localised_orbitals": [{"eV": 0.18, "spin": "both", "filling": 1.0, "share_on_the_near_atoms": 0.64, "largest_shares": {"O286": 0.28, "O191": 0.12, "O250": 0.09, "O246": 0.07}}], "included_correction_for_periodic_images_eV": 0.4, "near_atoms_angstrom": {"O237": [0.5, -0.87, -0.93], "Al240": [1.03, 1.31, -0.79], "O266": [-0.57, 2.14, -0.54], "Al208": [0.4, -0.46, 2.25], "O269": [0.79, 1.29, 1.85], "O282": [2.37, 0.51, 0.17], "O187": [-1.21, -1.07, 1.85], "Al195": [2.07, -1.38, -0.07], "O184": [-2.75, 0.18, 0.09], "Al236": [-2.15, 1.77, -0.01], "Al203": [-0.67, -2.34, -1.41], "O264": [1.62, -1.58, 1.72], "Al262": [0.54, -0.4, -2.97], "O185": [-1.07, 0.36, -2.85], "O170": [1.63, 0.9, -2.44], "O216": [-2.0, 1.8, 1.76], "O250": [-1.71, -2.97, -0.02], "O286": [-2.28, -1.73, -2.0], "O260": [1.7, -3.13, -0.07], "O233": [0.48, -2.18, -3.07], "Al226": [1.46, -3.47, 1.8], "Al255": [-2.6, -0.78, -3.55], "Al257": [-3.22, -3.16, -1.06], "O268": [-0.85, -4.1, -2.17], "Al248": [3.31, 3.51, -0.67], "Al192": [2.61, -4.63, -0.44], "O263": [3.14, 4.89, -1.75], "O172": [4.45, -4.34, -0.52], "O265": [-4.29, -4.62, -0.31], "O221": [5.23, 4.12, -0.32], "Al252": [2.28, 5.52, -3.2], "Al173": [5.73, -5.6, -0.84], "O201": [5.54, 5.78, -2.6]}}, "change of HSE06's formation energy in a cell of twice the area, eV": 0.11, "higher_forms_without_the_electronic_search": {"HSE06": [{"eV_higher": 0.16, "net_spin_moment_mu_B": 0, "new_bonds_angstrom": {"O235–Al280": 2.19, "Al241–O286": 1.83, "Al255–O286": 1.8, "Al257–O286": 1.81}, "broken_bonds_angstrom": {"Al173–O263": 2.5}}], "r²SCAN": [{"eV_higher": 0.14, "net_spin_moment_mu_B": 0, "new_bonds_angstrom": {"O235–Al280": 2.16, "Al241–O286": 1.83, "Al255–O286": 1.8, "Al257–O286": 1.82}, "broken_bonds_angstrom": {"Al173–O263": 2.54}}]}}], "to_add_to_HSE06's_formation_energies_eV": {"with O from amorphous Al₂O₃ that is in equilibrium with the element Al": 5.0}, "agreement_of_the_functionals": {"formation_energies_of_one_sign": "3 of 3"}, "run_times": ["r²SCAN relaxation in our DFT code (285 atoms): 55 s on 16 vCPUs (AMD EPYC).", "search of the defect's forms with the learned potential PET-MAD, 2 runs (286 atoms): 343 to 480 s each on 16 vCPUs (AMD EPYC).", "r²SCAN single point with a search for lower states in our DFT code (285 atoms): 111 s on 16 vCPUs (AMD EPYC).", "r²SCAN rough single points on the proposed forms in our DFT code, 4 runs (286 atoms): 40 to 163 s each on 16 vCPUs (AMD EPYC 9755, Intel Xeon 6975P-C).", "r²SCAN relaxation in our DFT code, 14 runs (285 to 286 atoms): 11 to 24 s each on one H100.", "relaxations with a learned potential, and not DFT, 6 runs (286 atoms): 9 to 19 s each on one shared H100.", "r²SCAN single point with a search for lower states in our DFT code, 3 runs (286 atoms): 12 to 17 s each on one H100.", "HSE06 relaxation in our DFT code (285 atoms): 322 s on 16 vCPUs (AMD EPYC).", "HSE06 single point with a search for lower states in our DFT code (285 atoms): 36 s on one H200.", "HSE06 relaxation in our DFT code, 7 runs (286 to 571 atoms): 17 to 89 s each on one H100.", "HSE06 single point with a search for lower states in our DFT code, 4 runs (286 atoms): 36 to 50 s each on one H100.", "HISS single point with a search for lower states in our DFT code, 3 runs (286 atoms): 50 to 56 s each on one H100.", "HISS single point with a search for lower states in our DFT code (285 atoms): 59 s on one H200.", "TASK single point with a search for lower states in our DFT code, 3 runs (286 atoms): 12 to 16 s each on one H100.", "TASK single point with a search for lower states in our DFT code (285 atoms): 141 s on 16 vCPUs (AMD EPYC).", "HSE06 relaxation in our DFT code (570 atoms): 31 s on one H200."]}